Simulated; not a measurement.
{"formula": "NiP2", "space_group": "C2/c", "property": "relaxed structure and ground state", "method": {"name": "MS2", "program": "VASP 6.6.1", "in_general": "The crystal is relaxed with density functional theory in VASP, a plane-wave PAW code, using MS2, a meta-GGA functional, with spin. DFT starts from a learned potential's guess (PET-MAD or PET-OMat) where that lies near the starting structure, and from the starting structure too where the guess goes far. A few collinear magnetic orders are tried wherever a moment survives, and the relaxation keeps the starting symmetry unless such an order lowers it. All this is at 0 K, for perfectly ordered crystals, without zero-point energy, spin–orbit coupling, a Hubbard U or long-range dispersion forces. VASP gives the energies, forces and stresses, and our own optimiser moves the atoms and the cell, with the stress corrected for the finite cutoff. In our tests, runs on one structure settled in states up to 0.17 eV per atom apart, and volumes were up to 8% too small."}, "values": {"volume_Å3_per_atom": 14.47, "density_g_per_cm3": 4.62, "formation_energy_eV_per_atom": -0.341, "band_gap_eV": 0.2, "least_direct_gap_eV": 0.22, "magnetic_order": "none"}, "structure": {"cell": {"a": 6.435, "b": 5.597, "c": 5.597, "beta": 120.53}, "sites": [["Ni", "4c", 0.25, 0.25, 0], ["P", "8f", 0.1965, 0.1163, 0.3351]], "relaxed_in": "MS2", "starting_structure": "a measured one from the Crystallography Open Database", "before_relaxation": {"space_group": "C2/c", "cell": {"a": 6.352, "b": 5.604, "c": 5.621, "beta": 119.62}, "sites": [["Ni", "4c", 0.25, 0.25, 0], ["P", "8f", 0.1995, 0.1153, 0.3361]]}}, "measured": ["Measured at an unlisted temperature: a = 6.352 Å, b = 5.604 Å, c = 5.621 Å and β = 119.62° (Kristallografiya 45, 974, 2000; COD 1526196). The relaxed volume is 0.2% smaller. In the measured cell, the relaxed fractional coordinates put every atom within 0.02 Å of its measured place."], "notes_on_the_results": {"notes": ["Relaxed NiP₂: space group C2/c, 6 atoms in the primitive cell, 14.47 Å³ per atom, 4.62 g/cm³", "Neighbours: Ni has 4 P at 2.20 Å [NiP₄ square]. P has 2 P at 2.20 Å and 2 Ni at 2.20 Å. The shortest Ni–Ni distance is 3.01 Å.", "Formation energy: −0.341 eV per atom, from ferromagnetic fcc Ni (space group Fm-3m) and black P (space group Cmce; measured enthalpies usually start from red P or else from white P, which lies higher).", "Magnetism: no moments survive from a start with parallel spins.", "Band gap (MS2): 0.20 eV, indirect, from a point near k = (0.41, 0.02, −0.37) to a point near k = (0.52, 0, −0.61). At their nearest, the two edges' k-points lie 0.28 Å⁻¹ apart. The least direct gap is 0.22 eV, at a point near k = (0.52, 0, −0.59). Here k is in the reciprocal axes of the conventional cell."]}, "run_times": {"this_calculation": ["VASP, MS2 single point, 3 runs (6 atoms): from 2.8 min (60 k-points, spin-polarised, light settings) to 4.1 min (243 k-points) on 4 vCPUs, summing to 11 min.", "The learned potential PET-OMat, finite-difference Hessian to precondition DFT's relaxation (6 atoms): 5 s on 4 vCPUs (AMD EPYC).", "VASP, MS2 relaxation (6 atoms, 120 k-points, 4 steps): 3.7 min on 16 vCPUs (AMD EPYC).", "VASP, MS2 single point with band energies (6 atoms, 240 k-points, bands at 580 k-points): 10 min on 16 vCPUs (AMD EPYC).", "Together these used 4.4 vCPU-hours."]}}